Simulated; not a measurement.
{"formula": "NaZnCrCl6", "space_group": "P-31c", "property": "relaxed structure and formation energy", "method": {"name": "r²SCAN+U (U = 1 eV on Cr)", "program": "dft", "known_error": "On oxides and halides with a U in our tests, it missed measured formation enthalpies by 0.03 eV per atom and volumes by 1% on average. Its competing phases and elements may have used any of our builds. Put on one zero, their energies agreed within 0.13 meV per atom in nine of ten, but about one magnetic run in fifty ended in another state."}, "notes": ["A learned potential took the relaxation's first steps, and DFT finished it. No distortion of lower symmetry was looked for, except any that an order of spins or orbitals brings, so the crystal may be unstable against one.", "The hull is built from a list of measured and predicted phases of these elements, in the same method. Most of those were relaxed by a learned potential and then loosely by DFT, which in a few left the potential's cell as it was.", "The energies of the metals with a U, and of O₂, F₂ and Cl₂, each have a shift that is fitted to measured formation enthalpies.", "The formation energy is relative to bcc Na, hcp Zn, Cr's fitted energy and Cl₂'s fitted energy.", "Our list of phases has no other structure of this formula, so none was compared.", "Its gap is called direct or indirect in the zone of the magnetic cell, which is twice as large as the crystal's primitive cell and folds its bands.", "In our tests on five chlorides and bromides, the gap in r²SCAN with a U was up to 1.5 eV too narrow.", "r²SCAN+U can choose the wrong magnetic order, or give one to a crystal that really has none."], "caution": "Some of these results are doubtful; see the notes after them.", "values": {"formation_energy_eV_per_atom": -1.536, "energy_above_hull_meV_per_atom": 21, "band_gap_eV": 2.89, "gap_is_direct": true, "least_direct_gap_eV": 2.89, "density_g_per_cm3": 2.87, "volume_Å3_per_atom": 22.72, "magnetic_order": "antiferromagnetic", "kind_of_order_is_decided_in_this_method": false, "net_moment_μB_per_formula_unit": 0.0, "dimensions_of_bonding": 3, "is_polar": false, "nearest_neighbours_Å": {"Cr–Cl": 2.36, "Zn–Cl": 2.45, "Na–Cl": 2.82}, "neighbours": {"Na": "6 Cl at 2.82 Å [NaCl₆ octahedron]", "Zn": "6 Cl at 2.45 Å [ZnCl₆ octahedron, angles 82 to 94°]", "Cr": "6 Cl at 2.36 Å [CrCl₆ octahedron, angles 86 to 94°]", "Cl": "1 Cr at 2.36 Å, 1 Zn at 2.45 Å (Cr–Cl–Zn 96°) and 1 Na at 2.82 Å"}, "shortest_distances_of_other_pairs_Å": {"Zn–Cr": 3.59}, "lowest_mixture_of_other_formulas": [{"formula": "CrCl3", "space_group": "R-3", "share_of_atoms": 0.444, "formation_energy_eV_per_atom": -1.42, "structure_is_from": "the Materials Project"}, {"formula": "Na2ZnCl4", "space_group": "Pnma", "share_of_atoms": 0.389, "formation_energy_eV_per_atom": -1.797, "structure_is_from": "the Materials Project"}, {"formula": "ZnCl2", "space_group": "I-42d", "share_of_atoms": 0.167, "formation_energy_eV_per_atom": -1.365, "structure_is_from": "the Materials Project"}], "energy_above_that_mixture_meV_per_atom": 21}, "structure": {"cell": {"a": 6.216, "c": 12.223}, "sites": [["Na", "2b", 0, 0, 0], ["Zn", "2c", "1/3", "2/3", 0.25], ["Cr", "2d", "2/3", "1/3", 0.25], ["Cl", "12i", 0.0114, 0.3676, 0.639]], "relaxed_in": "r²SCAN+U (U = 1 eV on Cr)", "before_relaxation": {"source": "a calculated one from the Alexandria database", "space_group": "P-31c", "cell": {"a": 6.281, "c": 12.464}, "sites": [["Na", "2b", 0, 0, 0], ["Zn", "2c", "1/3", "2/3", 0.25], ["Cr", "2d", "2/3", "1/3", 0.25], ["Cl", "12i", 0.0142, 0.3717, 0.6408]]}}, "notes_on_the_results": {"notes": ["The lowest orders that were compared lie within 1 meV per magnetic atom of each other, so in this method the crystal would order only below about 10 K, if at all, unless other pairs of spins couple more strongly.", "Through its 6 Cl, Na shares corners with 6 Zn and 6 Cr. Through its 6 Cl, Zn shares edges with 3 Cr, and corners with 6 Na. Through its 6 Cl, Cr shares edges with 3 Zn, and corners with 6 Na.", "The magnetic order is undecided, since the lowest states are too close to rank with confidence.", "Occupations of the d shells' natural orbitals, out of 1 for each spin, with U = 1 eV on Cr: Cr, majority 0.98 × 3, 0.37 × 2 and minority 0.25 × 2, 0.08 × 3."]}, "run_times": {"relaxation_and_ground_state": ["The learned potential PET-OMat, first guess at the structure, which DFT may not use (18 atoms): 9 s on 4 vCPUs (AMD EPYC).", "r²SCAN+U single point, 3 runs (18 atoms, 32 k-points, spin-polarised): from 20 s to 26 s (both of those: light settings) on 4 vCPUs (Intel Xeon), summing to 71 s.", "r²SCAN+U single point, 6 runs (spin-polarised): from 9 s (36 atoms, 16 k-points, light settings) to 59 s (36 atoms, 54 k-points) on 16 vCPUs (Intel Xeon), summing to 2.2 min.", "r²SCAN+U relaxation (18 atoms, 32 k-points, spin-polarised, 6 steps): 27 s on 16 vCPUs (Intel Xeon).", "r²SCAN+U single point (18 atoms, 32 k-points, light settings): 26 s on 4 vCPUs (Intel Xeon).", "r²SCAN+U single point with band energies, 2 runs (36 atoms, 54 k-points, spin-polarised): 55 s (bands at 36 k-points) and 2.2 min (bands at 60 k-points) on 16 vCPUs (Intel Xeon).", "Together these used 1.7 vCPU-hours."]}}